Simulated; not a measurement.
{"material": "amorphous SiO₂/largely crystalline HfO₂ with an oxide layer of 75% Ge and 25% Mg", "family": "dipole layers between amorphous silica and largely crystalline hafnia", "design": {"dopant": "Mg", "codopant": "Ge", "share": 75}, "added_cations_1e14_per_cm2": {"Ge": 5.44, "Mg": 1.81}, "method": "Learned potentials made this structure. NEP89 quenched the two films, and PET-MAD relaxed them, and then, with every mass set to 25 u, melted the middle of the stack at 5000 K, held it at 3200 K for 4.5 ps, cooled it to 1400 K in 9 ps and then to 100 K, and relaxed it. r²SCAN at 500 eV (PAW, Γ point, dipole correction) then relaxed it for up to 12 steps, towards 0.12 eV/Å. Atoms tagged 0 stayed where the potentials put them, and those tagged 2 moved as one body. The undoped stacks' and crystalline oxides' values were calculated beforehand in the DFT code, with the same PAW files. A threshold shift is the vacuum step of a blank, which is the same stack with a layer of HfO₂, less this stack's.", "check_against_measurements": "This method missed its check: for six elements, differences between mean shifts were 0.32 V off, where 0.25 was allowed and predicting no change gives 0.44. That supports a large change's direction, and not its size. The other quantities are unchecked. No measured shift was compared for Ge.", "limits": "There is no silicon channel, gate metal or fixed charge, and the layer was put at the interface by hand. The potentials have no explicit long-range electrostatics. PET-MAD's energies favour large dipoles more than r²SCAN's do, so it probably exaggerates differences between layers. The slab's free faces can set its gap. The melt's height is fixed by an assumed volume for each oxide, which the added thickness mostly repeats.", "note": "This is one small glass. Its step scatters from glass to glass by 0.6 to 1.2 V, depending on the layer, so only the mean of many is a prediction. A state's shares are as the DFT code divides it among the atoms, and another division would give other shares.", "zero_of_the_shifts": "The blank only adds HfO₂ to HfO₂, which should shift nothing, yet its vacuum step lies 0.26 ± 0.05 V from that of the stack with no layer, for an unknown cause. So the zero of these shifts is unsure by about that much, and those from the blank were mostly more negative than the measured ones. This layer's mean shift is negative from the blank and positive from the stack with no layer, so the calculation doesn't show which way it moves a threshold.", "threshold_shift_of_all_cells_V": {"mean": -0.193, "standard_error": 0.07, "cells": 127, "mean_from_the_stack_with_no_layer": 0.063}, "r2SCAN": {"vacuum_step_hafnia_less_silica_eV": -2.575, "slab_gap_eV": 3.013, "highest_filled_state_shares": {"Si": 0.01, "O": 0.94, "Hf": 0.04, "Ge": 0.0, "Mg": 0.01}, "lowest_empty_state_shares": {"Si": 0.01, "O": 0.55, "Hf": 0.08, "Ge": 0.36, "Mg": 0.01}, "threshold_shift_V": 1.182, "largest_force_left_eV_per_angstrom": 0.271, "dopants": {"Ge": {"effective_coordination_number": 4.19, "oxygen_bond_angstrom": 1.783, "share_of_its_oxygens_on_Si": 0.13, "share_of_its_oxygens_on_Hf": 0.78}, "Mg": {"effective_coordination_number": 3.98, "oxygen_bond_angstrom": 2.005, "share_of_its_oxygens_on_Si": 0.33, "share_of_its_oxygens_on_Hf": 0.56}}, "Si_O_Si_bridges": 47, "oxygens_on_one_Si": 4, "O_O_bonds": 0}, "structure_from_the_learned_potentials": {"cell_angstrom": [10.5, 10.5, 29.0], "elements": "Si O O O O O O O O O Si Si O Si O O O O O Si O O Si Si Si O O Si O O O O O Si Si Si Si O O O Si O Si O O Si O Si O O O O O O O Si Si O O Si O Si Si O O Si O O O O O Si Hf Hf O Hf Hf O O O Hf O Hf O O O O O O O O O O O Hf Hf O O O O O O O O O O O Hf O O O Hf O Hf Hf O Hf O O Hf O Hf Hf O O Hf O O Hf O O Hf Hf O Hf O O O Hf O Hf O O Hf O Ge Ge Mg O Ge O O O Ge O O O Mg O O Ge Ge O O O O", "tags": "0100100000001111101000011001101000111101010101101010101100100110000111101112121222122222222111221122211212211212121112121222111221112121111212211111111111111111111111", "positions_angstrom": [[1.001, 0.464, 6.385], [0.88, 9.211, 10.127], [0.733, 9.462, 5.758], [10.414, 1.648, 6.043], [2.828, 9.087, 12.048], [9.079, 9.995, 8.722], [3.467, 5.588, 7.597], [7.79, 6.24, 5.397], [2.524, 7.428, 5.772], [0.857, 7.606, 7.71], [3.625, 1.691, 6.848], [9.263, 5.832, 5.979], [10.339, 2.175, 12.975], [4.381, 9.586, 12.072], [5.927, 2.15, 12.212], [6.15, 4.457, 11.017], [7.336, 6.537, 11.778], [1.061, 4.887, 7.946], [0.548, 10.287, 12.532], [0.24, 6.236, 8.339], [2.949, 3.075, 7.335], [9.174, 3.035, 8.076], [0.988, 7.881, 6.107], [7.75, 4.985, 11.4], [2.464, 4.059, 11.254], [4.939, 6.402, 5.448], [7.831, 2.153, 6.018], [0.895, 1.512, 11.927], [0.188, 6.373, 9.936], [4.55, 7.909, 7.529], [4.832, 2.321, 9.923], [6.599, 3.22, 8.076], [0.977, 0.293, 7.99], [2.572, 4.368, 8.209], [7.501, 2.14, 11.826], [0.094, 10.417, 9.319], [0.308, 6.18, 11.531], [7.441, 8.931, 10.558], [10.41, 6.859, 5.387], [5.395, 8.316, 12.17], [3.802, 6.824, 6.564], [7.776, 2.24, 10.228], [9.294, 2.764, 6.453], [8.302, 4.738, 9.863], [5.089, 1.95, 6.181], [6.474, 7.725, 11.111], [2.916, 4.426, 9.758], [7.906, 3.385, 9.053], [1.611, 2.733, 11.116], [3.947, 0.714, 8.082], [4.748, 10.427, 13.432], [9.305, 6.053, 7.604], [0.089, 1.058, 10.471], [6.349, 5.993, 7.558], [1.61, 5.26, 11.924], [5.156, 3.221, 11.261], [7.565, 9.588, 9.052], [6.233, 4.165, 5.622], [0.585, 7.637, 12.204], [6.339, 5.727, 5.952], [6.504, 0.295, 8.827], [4.994, 0.789, 9.36], [1.241, 9.025, 11.701], [2.498, 0.951, 5.937], [7.126, 8.416, 8.033], [6.422, 2.822, 6.489], [9.533, 4.225, 5.727], [9.524, 5.409, 12.135], [5.634, 7.177, 9.834], [3.844, 3.776, 12.043], [4.601, 10.349, 10.646], [5.906, 7.376, 8.264], [1.683, 3.33, 19.336], [8.079, 3.152, 16.099], [6.35, 8.038, 15.648], [8.747, 7.011, 23.184], [5.335, 2.83, 19.513], [1.743, 8.265, 21.6], [3.461, 9.481, 19.922], [1.747, 0.291, 21.795], [3.496, 9.677, 22.084], [5.246, 8.265, 21.602], [8.704, 2.904, 19.406], [10.499, 5.861, 23.608], [3.496, 3.054, 23.555], [8.746, 5.539, 21.798], [10.496, 8.301, 23.557], [5.244, 3.015, 21.599], [6.992, 3.053, 23.554], [6.996, 8.304, 23.56], [3.497, 0.614, 23.608], [9.626, 4.351, 15.532], [4.982, 1.144, 18.473], [7.216, 9.538, 19.93], [3.496, 4.426, 22.084], [10.496, 9.676, 22.086], [0.038, 1.939, 18.718], [5.767, 3.913, 17.834], [10.497, 3.053, 23.553], [6.995, 0.614, 23.613], [1.747, 3.016, 21.599], [5.44, 6.455, 18.09], [3.906, 5.665, 15.991], [3.497, 5.864, 23.611], [3.548, 3.836, 19.891], [8.745, 8.266, 21.602], [5.248, 0.29, 21.794], [9.358, 0.42, 13.758], [8.748, 1.771, 14.947], [5.245, 5.54, 21.795], [1.091, 6.354, 15.836], [6.996, 9.676, 22.088], [8.284, 9.298, 17.608], [1.748, 7.011, 23.182], [3.578, 10.214, 18.002], [8.157, 1.833, 17.704], [6.874, 0.272, 18.251], [8.745, 0.289, 21.799], [5.374, 9.096, 18.071], [5.247, 1.761, 23.182], [3.161, 8.012, 17.877], [8.746, 1.762, 23.184], [5.246, 7.011, 23.184], [6.994, 5.864, 23.608], [3.99, 1.837, 15.416], [4.771, 7.742, 19.619], [3.897, 9.604, 15.975], [10.497, 0.614, 23.609], [1.747, 1.763, 23.182], [10.497, 9.29, 20.008], [8.428, 4.511, 17.921], [1.635, 8.092, 19.404], [6.995, 4.427, 22.084], [1.474, 9.838, 17.867], [10.497, 4.427, 22.083], [1.548, 4.483, 17.638], [6.952, 4.234, 19.969], [10.423, 4.117, 19.959], [8.789, 8.29, 19.438], [1.749, 5.541, 21.792], [10.066, 5.759, 17.006], [3.492, 8.304, 23.554], [8.745, 3.015, 21.6], [4.664, 7.606, 16.537], [2.265, 3.782, 14.928], [2.319, 2.028, 14.74], [6.834, 5.338, 18.503], [4.903, 3.819, 15.941], [0.031, 7.038, 18.682], [2.24, 5.107, 16.084], [6.358, 0.464, 16.09], [8.038, 3.608, 12.413], [7.556, 6.732, 19.344], [0.984, 0.99, 17.565], [2.257, 1.451, 13.134], [8.858, 9.28, 14.764], [1.05, 1.274, 15.807], [9.674, 3.945, 13.527], [2.501, 1.688, 18.238], [3.158, 6.813, 20.03], [4.945, 0.288, 15.113], [8.003, 8.491, 16.014], [6.59, 3.846, 15.194], [7.063, 1.702, 19.843], [8.704, 6.954, 16.433], [8.05, 0.745, 12.384]]}, "structure_after_r2SCAN": {"cell_angstrom": [10.5, 10.5, 29.0], "elements": "Si O O O O O O O O O Si Si O Si O O O O O Si O O Si Si Si O O Si O O O O O Si Si Si Si O O O Si O Si O O Si O Si O O O O O O O Si Si O O Si O Si Si O O Si O O O O O Si Hf Hf O Hf Hf O O O Hf O Hf O O O O O O O O O O O Hf Hf O O O O O O O O O O O Hf O O O Hf O Hf Hf O Hf O O Hf O Hf Hf O O Hf O O Hf O O Hf Hf O Hf O O O Hf O Hf O O Hf O Ge Ge Mg O Ge O O O Ge O O O Mg O O Ge Ge O O O O", "tags": "0100100000001111101000011001101000111101010101101010101100100110000111101112121222122222222111221122211212211212121112121222111221112121111212211111111111111111111111", "positions_angstrom": [[1.001, 0.464, 6.385], [0.801, 9.15, 10.079], [0.733, 9.462, 5.758], [10.414, 1.648, 6.043], [2.713, 8.916, 11.932], [9.079, 9.995, 8.722], [3.467, 5.588, 7.597], [7.79, 6.24, 5.397], [2.524, 7.428, 5.772], [0.857, 7.606, 7.71], [3.625, 1.691, 6.848], [9.263, 5.832, 5.979], [10.35, 1.986, 13.144], [4.24, 9.473, 11.897], [5.938, 2.034, 12.192], [6.064, 4.409, 11.169], [7.312, 6.5, 11.816], [1.061, 4.887, 7.946], [0.372, 10.168, 12.462], [0.24, 6.236, 8.339], [2.949, 3.075, 7.335], [9.174, 3.035, 8.076], [0.988, 7.881, 6.107], [7.68, 4.933, 11.436], [2.37, 4.08, 11.266], [4.939, 6.402, 5.448], [7.831, 2.153, 6.018], [0.773, 1.502, 11.812], [0.143, 6.358, 9.929], [4.55, 7.909, 7.529], [4.818, 2.263, 9.955], [6.599, 3.22, 8.076], [0.977, 0.293, 7.99], [2.572, 4.368, 8.209], [7.498, 2.067, 11.764], [0.085, 10.37, 9.268], [0.276, 6.154, 11.517], [7.432, 8.896, 10.549], [10.41, 6.859, 5.387], [5.326, 8.278, 12.091], [3.802, 6.824, 6.564], [7.774, 2.224, 10.183], [9.294, 2.764, 6.453], [8.19, 4.743, 9.884], [5.089, 1.95, 6.181], [6.469, 7.685, 11.1], [2.887, 4.297, 9.764], [7.906, 3.385, 9.053], [1.178, 3.02, 11.278], [3.947, 0.714, 8.082], [4.502, 10.438, 13.175], [9.305, 6.053, 7.604], [0.126, 1.063, 10.376], [6.349, 5.993, 7.558], [1.705, 5.426, 11.881], [5.1, 3.129, 11.32], [7.565, 9.588, 9.052], [6.233, 4.165, 5.622], [0.416, 7.612, 12.21], [6.339, 5.727, 5.952], [6.504, 0.295, 8.827], [4.987, 0.758, 9.334], [1.113, 8.952, 11.656], [2.498, 0.951, 5.937], [7.126, 8.416, 8.033], [6.422, 2.822, 6.489], [9.533, 4.225, 5.727], [9.529, 5.333, 12.119], [5.656, 7.114, 9.824], [3.713, 3.603, 12.052], [4.502, 10.217, 10.49], [5.906, 7.376, 8.264], [0.856, 3.12, 18.877], [7.406, 2.874, 15.644], [5.613, 7.919, 15.224], [7.894, 6.783, 22.718], [4.485, 2.64, 19.046], [0.89, 8.037, 21.134], [2.621, 9.261, 19.464], [0.893, 0.062, 21.328], [2.642, 9.449, 21.617], [4.392, 8.037, 21.136], [7.853, 2.719, 18.958], [9.646, 5.633, 23.141], [2.642, 2.826, 23.089], [7.893, 5.31, 21.332], [9.643, 8.073, 23.09], [4.391, 2.786, 21.132], [6.139, 2.825, 23.088], [6.142, 8.075, 23.093], [2.644, 0.386, 23.142], [9.014, 4.06, 15.293], [4.134, 0.922, 18.094], [6.364, 9.297, 19.492], [2.643, 4.198, 21.617], [9.643, 9.448, 21.62], [-0.794, 1.757, 18.226], [4.906, 3.741, 17.386], [9.643, 2.824, 23.086], [6.142, 0.386, 23.147], [0.893, 2.788, 21.132], [4.65, 6.288, 17.58], [3.145, 5.5, 15.498], [2.643, 5.635, 23.144], [2.705, 3.617, 19.455], [7.892, 8.037, 21.136], [4.395, 0.062, 21.328], [9.186, 0.121, 13.7], [8.255, 1.381, 14.785], [4.392, 5.312, 21.329], [0.295, 6.191, 15.46], [6.142, 9.448, 21.622], [7.482, 9.097, 17.182], [0.894, 6.782, 22.716], [2.754, 10.027, 17.545], [7.339, 1.654, 17.32], [6.053, 0.089, 17.842], [7.892, 0.061, 21.333], [4.554, 8.913, 17.614], [4.393, 1.533, 22.716], [2.371, 7.835, 17.383], [7.892, 1.533, 22.717], [4.392, 6.783, 22.718], [6.141, 5.636, 23.142], [3.205, 1.8, 15.15], [3.952, 7.54, 19.132], [3.154, 9.526, 15.517], [9.643, 0.385, 23.143], [0.894, 1.534, 22.715], [9.653, 9.094, 19.552], [7.583, 4.308, 17.471], [0.817, 7.904, 18.939], [6.141, 4.199, 21.617], [0.64, 9.601, 17.446], [9.644, 4.198, 21.616], [0.834, 4.325, 17.24], [6.098, 4.035, 19.512], [9.584, 3.909, 19.484], [7.954, 8.07, 18.987], [0.895, 5.312, 21.326], [9.289, 5.549, 16.649], [2.639, 8.076, 23.087], [7.892, 2.787, 21.134], [3.896, 7.486, 16.047], [1.294, 3.655, 14.503], [1.551, 1.889, 14.311], [6.006, 5.13, 18.026], [4.218, 3.682, 15.457], [-0.796, 6.829, 18.293], [1.486, 4.974, 15.688], [5.604, 0.431, 15.815], [8.052, 3.514, 12.395], [6.726, 6.511, 18.89], [0.156, 0.753, 17.14], [2.165, 1.294, 12.774], [8.296, 8.99, 14.414], [0.421, 0.871, 15.372], [9.733, 3.877, 13.444], [1.66, 1.464, 17.819], [2.334, 6.608, 19.53], [4.227, 0.296, 14.806], [7.285, 8.267, 15.584], [5.916, 3.568, 14.743], [6.21, 1.507, 19.424], [7.903, 6.704, 16.032], [8.16, 0.675, 12.172]]}, "run_times": ["melt and quench of 2 cells with the learned potential PET-MAD, 64 runs (166 atoms): 1,960 to 6,501 s each on 4 vCPUs (AMD EPYC, Intel Xeon).", "r²SCAN relaxation, 128 runs (166 atoms): 92 to 930 s each on 16 vCPUs (AMD EPYC, Intel Xeon).", "HSE06 single point, 4 runs (166 atoms): 463 to 975 s each on 16 vCPUs (AMD EPYC, Intel Xeon)."]}